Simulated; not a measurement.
{"formula": "BaBeNpS4", "space_group": "P2_1/m", "property": "magnetic ground state among collinear orders", "method": {"name": "r²SCAN", "program": "dft", "known_error": "On compounds of Ce, Yb and the actinides in our tests, it told rightly whether a magnet has a net moment or is an antiferromagnet in 29 of 41, and gave moments to 30 of 43 that have no magnetic order."}, "notes": ["The moments are spins alone, and a site's is that within a sphere whose radius is about 0.4 of its atom's shortest bond.", "A label such as S2 counts that element's sites, in the structure's order.", "The values with spin–orbit coupling rest on a further run, with no atom moved and the spins started along c. All the others leave it out. A small change in an actinide's spin doesn't show that the coupling matters little.", "A partly filled 5f shell has several states in r²SCAN, and a calculation can end in one that is up to 0.1 eV per atom above the lowest, with another gap and another ranking of the magnetic orders.", "The moments on neptunium are the spins alone, without the orbital moment, which opposes the spin and is usually as large or larger. The real moments on neptunium, and their order, may be quite different, or they may vanish.", "r²SCAN puts the filled 5f levels of neptunium too high and the empty ones too low, so the real gap may be much wider than r²SCAN's."], "caution": "Some of these results are doubtful; see the notes after them.", "values": {"magnetic_order": "ferromagnetic", "kind_of_order_is_decided_in_this_method": false, "net_moment_μB_per_formula_unit": 3.0, "magnetisation_T": 0.22, "site_moments_μB": {"Np": 2.93, "S2": -0.04, "S3": -0.04}, "with_spin_orbit": {"sizes_of_spin_moments_μB": {"Np": 2.76}, "net_spin_moment_μB_per_formula_unit": 2.86}, "without_it_on_the_same_k_points": {"sizes_of_spin_moments_μB": {"Np": 2.93}, "net_spin_moment_μB_per_formula_unit": 3.0}, "list_of_orders": [{"order": "spins opposed in none of the Np–Np pairs at 4.21 Å, all at 4.93 Å, none at 6.40 Å and all at 7.86 Å", "energy_meV_per_magnetic_atom": -19.7}, {"order": "spins opposed in none of the Np–Np pairs at 4.21 Å, all at 4.93 Å, none at 6.40 Å and none at 7.86 Å", "energy_meV_per_magnetic_atom": -19.4}, {"order": "spins opposed in half of the Np–Np pairs at 4.21 Å, half at 4.93 Å, all at 6.40 Å and half at 7.86 Å", "energy_meV_per_magnetic_atom": -17.5}, {"order": "spins opposed in all of the Np–Np pairs at 4.21 Å, all at 4.93 Å, none at 6.40 Å and none at 7.86 Å", "energy_meV_per_magnetic_atom": -14.5}, {"order": "parallel spins", "energy_meV_per_magnetic_atom": 0}]}, "structure": {"cell": {"a": 6.213, "b": 6.404, "c": 8.466, "beta": 108.72}, "sites": [["Ba", "2e", 0.2383, 0.25, 0.4354], ["Be", "2e", 0.7189, 0.25, 0.8231], ["Np", "2e", 0.2679, 0.25, 0.9441], ["S", "2e", 0.9029, 0.25, 0.653], ["S", "2e", 0.9262, 0.25, 0.0711], ["S", "4f", 0.493, 0.5024, 0.784]], "relaxed_in": "r²SCAN", "starting_structure": "a calculated one from the Alexandria database"}, "ground_state": {"method": "r²SCAN", "program": "dft", "energy_above_hull_meV_per_atom": 74}, "notes_on_the_results": {"notes": ["By their coarse meshes of k-points, the list's energies can be several meV off.", "The magnetic order is undecided, since the states that were compared may fill their orbitals differently. The values are for the one that ends lowest.", "This is the lowest state found from 11 collinear starts. The list's distances and energies, per Np, are from rougher runs with fewer k-points, on the structure relaxed from parallel spins. With the full k-points, and relaxed only where that promised a gain, the best other state lies 2.4 meV per Np higher. The list leaves out further states, from −13.8 up.", "The rougher runs and the final ones disagree by far more than their k-points explain, so they probably reached different fillings of the orbitals. So the differences from parallel spins in the list aren't couplings of the spins, and the order is in doubt."]}}